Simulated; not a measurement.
{"material": "amorphous Sn₃₈Zn₃₇In₂₅ oxide", "family": "amorphous oxide semiconductors", "design": {"base": "In", "second": "Zn", "second_percent": 37, "third": "Sn", "third_percent": 38, "fourth": null, "fourth_percent": 0}, "nominal_atomic_percent": {"In": 9.98, "O": 60.08, "Sn": 15.17, "Zn": 14.77}, "method": "One cell of this glass, which learned potentials quenched from the melt and DFT then relaxed. One cell's values scatter about the glass's. Springs kept the hot anions from pairing. So fast a quench leaves more disorder than a real glass has, and the composition may really crystallise or unmix. VASP then calculated the cells in r²SCAN+rVV10 at one k-point, without spin. A cell counts as relaxed if no force is over 0.15 eV/Å. A learned potential proposes how the ions follow a strain or a field, and directions in which it slides are pinned. That can leave one cell's modulus a fifth too high. The moduli are Voigt's averages, an upper bound. Neighbours are counted within 1.32 times the cation's usual distance to its three nearest anions, and their means are over the cations. The mean bond length averages each kind of bond's median. The formation energy is from the elements' crystals and molecules, whose runs had their own cutoff and k-meshes, with no correction. The electrons' responses are plain r²SCAN's. ε∞ is from our DFT code, by perturbation theory on a 3×3×3 mesh, with the cells as VASP had relaxed them. The ions' part of κ is VASP's, with Born charges from a finite field at one k-point. The spectrum is VASP's, of independent electrons on a 3×3×3 mesh, with the empty bands raised by HSE06's shift. Tauc's line is fitted where α is 30,000 to 200,000 per cm, and no gap is given where it ends well below the cells' lowest transitions. The index is at 633 nm, from our DFT code's ε∞, with that spectrum's dispersion.", "check_against_measurements": {"summary": "Against measurements on dense films and bulk glasses of oxides and oxynitrides, this method's mean error, and its root-mean-square error in a change, were: density 1% low and 5% (45 cases); Young's modulus 18% low and 21% (29 cases); index 1% high and 3% (34 cases); dielectric constant κ 3% low and 37% (76 cases); Tauc gap 13% low and 23% (31 cases, and 1 with no value). Over amorphous materials of all sorts, they were 1% high and 2% for 50 bond lengths, and 1% high and 13% for 53 coordination numbers. No formation energy or thermal conductivity was compared. Those cases had ε∞ from VASP's finite field at one k-point, so the index and κ with our DFT code's ε∞ haven't been compared with measurements.", "properties": {"density": {"bar": "met", "least_change_taken_as_resolved": "12%"}, "Young's modulus": {"bar": "missed, with an error in a change of 21% (23% among films), against a bar of 11% and 64% for predicting no change", "least_change_taken_as_resolved": "26%"}, "refractive index": {"bar": "missed, with an error in a change of 4.1% among films, against a bar of 3.5% and 19% for predicting no change", "least_change_taken_as_resolved": "7%"}, "dielectric constant κ": {"bar": "missed, with an error in a change of 37% (45% among films), against a bar of 15% and 90% for predicting no change", "least_change_taken_as_resolved": "57%"}, "mean bond length": {"bar": "missed, with an error in a change of 2.7% among films, against a bar of 2% and 22% for predicting no change", "least_change_taken_as_resolved": "4%"}, "mean coordination number": {"bar": "missed, with an error in a change of 13% (15% among films), against a bar of 10% and 69% for predicting no change", "least_change_taken_as_resolved": "17%"}}}, "atoms_in_the_cell": {"In": 10, "O": 60, "Sn": 15, "Zn": 15}, "density_g_per_cm3": 6.362, "youngs_modulus_gpa": 120.066, "mean_coordination": 5.25, "mean_bond_length_angstrom": 2.072, "formation_energy_ev_per_atom": -1.721, "static_dielectric_constant": 13.871, "refractive_index": 2.121, "bulk_modulus_gpa": 116.44, "shear_modulus_gpa": 45.201, "electronic_dielectric_constant": 4.269, "hse06_gap_between_levels_at_gamma_ev": 2.481, "failures": [], "structure_from_the_learned_potential": {"cubic_cell_side_angstrom": 10.852, "positions_angstrom": {"In": [[8.17, 4.472, 10.473], [8.668, 2.275, 2.095], [2.828, 2.369, 10.85], [6.422, 0.154, 3.814], [7.219, 9.158, 7.143], [9.749, 6.929, 1.96], [7.263, 5.854, 7.391], [1.666, 10.164, 8.967], [10.172, 7.481, 7.021], [6.636, 4.844, 3.041]], "O": [[9.678, 3.837, 9.183], [1.564, 4.265, 7.132], [5.568, 6.755, 3.684], [3.926, 8.493, 0.397], [7.271, 1.272, 5.51], [0.783, 9.017, 10.573], [8.927, 8.535, 5.718], [5.23, 1.845, 7.799], [6.626, 3.972, 6.964], [6.925, 7.749, 1.169], [2.073, 2.129, 3.794], [4.619, 3.301, 10.335], [3.597, 2.684, 5.959], [10.77, 0.633, 9.233], [3.041, 0.34, 10.147], [8.384, 7.478, 8.242], [2.414, 10.159, 2.206], [4.449, 0.489, 4.535], [3.246, 8.292, 5.048], [0.805, 9.082, 4.515], [6.249, 8.799, 9.107], [8.234, 6.183, 3.333], [10.084, 9.072, 2.214], [10.059, 0.29, 5.749], [10.805, 6.347, 3.666], [8.798, 9.233, 10.332], [2.426, 0.06, 7.054], [7.287, 2.567, 9.69], [0.602, 1.015, 0.903], [0.21, 9.262, 7.664], [6.634, 5.763, 9.524], [2.973, 5.7, 9.661], [4.825, 3.875, 3.429], [1.28, 3.256, 9.868], [2.306, 3.955, 1.414], [4.853, 5.745, 1.272], [9.749, 3.569, 0.91], [10.724, 3.462, 5.306], [6.492, 7.348, 6.157], [7.783, 9.509, 3.725], [7.016, 3.826, 1.24], [9.83, 0.961, 3.345], [9.255, 5.528, 6.436], [5.213, 9.846, 6.838], [4.126, 1.572, 1.557], [5.077, 9.611, 2.592], [7.912, 0.142, 8.068], [2.888, 7.084, 2.586], [4.088, 5.758, 6.912], [2.761, 8.278, 8.187], [8.893, 0.945, 0.337], [0.739, 6.59, 0.815], [1.249, 6.944, 6.228], [8.413, 3.491, 3.89], [9.035, 6.434, 0.005], [6.749, 1.5, 2.299], [0.32, 6.176, 8.51], [2.462, 5.16, 4.343], [9.118, 2.569, 7.066], [5.801, 0.257, 10.791]], "Sn": [[7.511, 7.633, 10.148], [10.43, 4.204, 7.416], [4.07, 10.464, 0.895], [9.76, 9.779, 4.229], [5.954, 2.197, 0.471], [1.653, 7.162, 4.267], [3.431, 5.048, 2.546], [9.17, 1.98, 5.113], [10.21, 10.229, 0.525], [10.463, 2.28, 10.366], [1.893, 3.45, 5.264], [5.11, 7.674, 1.896], [2.337, 6.228, 7.853], [7.201, 2.088, 7.659], [4.204, 0.727, 6.552]], "Zn": [[4.014, 2.107, 3.469], [10.728, 7.275, 10.026], [4.705, 3.885, 6.951], [9.549, 5.074, 4.454], [1.483, 5.011, 10.808], [4.671, 7.045, 5.511], [7.41, 7.671, 4.357], [2.039, 8.113, 1.024], [7.495, 10.698, 10.006], [3.43, 9.74, 3.799], [9.876, 0.001, 7.634], [4.519, 8.783, 8.439], [1.787, 9.199, 6.32], [1.204, 0.873, 2.702], [4.773, 5.232, 10.191]]}}, "structure_relaxed_by_dft": {"cubic_cell_side_angstrom": 10.832, "positions_angstrom": {"In": [[8.144, 4.476, 10.46], [8.651, 2.272, 2.09], [2.802, 2.36, 0.003], [6.4, 0.146, 3.805], [7.203, 9.148, 7.122], [9.738, 6.908, 1.956], [7.252, 5.847, 7.382], [1.658, 10.154, 8.945], [10.158, 7.464, 7.002], [6.628, 4.817, 3.051]], "O": [[9.636, 3.834, 9.164], [1.569, 4.249, 7.125], [5.56, 6.729, 3.684], [3.925, 8.47, 0.379], [7.264, 1.268, 5.494], [0.782, 9.01, 10.545], [8.916, 8.518, 5.699], [5.224, 1.847, 7.795], [6.628, 3.965, 6.952], [6.909, 7.736, 1.168], [2.058, 2.111, 3.801], [4.595, 3.294, 10.317], [3.594, 2.677, 5.955], [10.752, 0.644, 9.205], [3.038, 0.339, 10.12], [8.378, 7.47, 8.226], [2.398, 10.12, 2.187], [4.435, 0.482, 4.529], [3.242, 8.275, 5.049], [0.808, 9.059, 4.496], [6.243, 8.787, 9.089], [8.221, 6.166, 3.317], [10.061, 9.051, 2.208], [10.054, 0.289, 5.728], [10.801, 6.324, 3.652], [8.787, 9.22, 10.317], [2.412, 0.084, 7.045], [7.271, 2.561, 9.68], [0.617, 1.026, 0.887], [0.211, 9.242, 7.645], [6.615, 5.762, 9.508], [2.963, 5.696, 9.653], [4.815, 3.86, 3.417], [1.267, 3.259, 9.833], [2.284, 3.943, 1.414], [4.848, 5.727, 1.264], [9.735, 3.572, 0.914], [10.708, 3.454, 5.287], [6.484, 7.339, 6.148], [7.77, 9.494, 3.712], [6.996, 3.824, 1.241], [9.833, 0.953, 3.322], [9.24, 5.514, 6.427], [5.203, 9.837, 6.827], [4.107, 1.564, 1.555], [5.067, 9.588, 2.588], [7.896, 0.141, 8.052], [2.895, 7.075, 2.581], [4.093, 5.743, 6.917], [2.753, 8.267, 8.167], [8.878, 0.945, 0.34], [0.737, 6.589, 0.819], [1.242, 6.906, 6.213], [8.391, 3.481, 3.887], [9.017, 6.421, 0.008], [6.735, 1.496, 2.297], [0.319, 6.156, 8.502], [2.463, 5.148, 4.333], [9.121, 2.55, 7.06], [5.788, 0.252, 10.778]], "Sn": [[7.504, 7.627, 10.13], [10.418, 4.2, 7.413], [4.06, 10.438, 0.888], [9.747, 9.758, 4.216], [5.932, 2.196, 0.474], [1.66, 7.146, 4.26], [3.424, 5.034, 2.532], [9.166, 1.978, 5.102], [10.197, 10.214, 0.527], [10.434, 2.283, 10.343], [1.896, 3.446, 5.258], [5.096, 7.652, 1.894], [2.34, 6.223, 7.845], [7.197, 2.088, 7.65], [4.196, 0.734, 6.543]], "Zn": [[3.998, 2.099, 3.467], [10.704, 7.276, 10.003], [4.698, 3.866, 6.982], [9.539, 5.066, 4.446], [1.459, 5.008, 10.787], [4.665, 7.029, 5.512], [7.394, 7.653, 4.343], [2.036, 8.109, 1.014], [7.478, 10.688, 9.991], [3.415, 9.724, 3.795], [9.856, 0.0, 7.617], [4.509, 8.771, 8.439], [1.79, 9.197, 6.301], [1.178, 0.869, 2.705], [4.765, 5.227, 10.157]]}}, "run_times": ["r²SCAN response to a field in our DFT code, 4 runs (98 to 100 atoms): 28 to 34 s each on one H100."]}